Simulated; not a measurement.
{"formula": "Ag3SbSe4", "space_group": "Pmn2_1", "property": "point defect", "of": {"defect": "Se vacancy", "site": ["Se", "4b", 0.2454, 0.6238, 0.5025]}, "method": {"name": "r²SCAN+rVV10 supercell at one k-point, searched from several starting structures in PBEsol, corrected for its size, and set against HSE06's band edges", "program": "VASP 6.6.1, with our DFT code for the band edges and the permittivity, and pydefect 0.10.1 for the correction", "known_error": "Seven anion vacancies' levels were 0.6 eV from measured ones on average; formation energies were 0.5 eV off for Schottky and Frenkel pairs, nearly all in halides, and a like calculation of neutral oxygen vacancies was 0.8 eV off."}, "notes": ["Charges from +2 to 0 were calculated, in a supercell of 48 atoms whose images lie 10.2 Å apart. There, at one mean-value k-point, away from Γ, VASP relaxed eight defect structures with PBEsol, and then, with r²SCAN+rVV10, the best at each charge that the defect held. A relaxation stops, often at its first step in the second functional, once it is predicted to gain under 4 meV more in the first or 8 meV in the second, and that gain is counted. One that runs out of steps may have up to 50 meV left. The size correction (after Kumagai and Oba) uses a static permittivity of 11.6 to 12.3 by axis, from our DFT code's perturbation theory with r²SCAN. That functional gives this crystal a direct gap of only 0.37 eV, so the permittivity is a rough one, from a coarse k-mesh that avoids the points of high symmetry.", "Only the nearest neighbours are listed, so longer bonds may be left out.", "The remaining notes are on the crystal's structure and ground state.", "r²SCAN+rVV10 puts Cu's and Ag's filled d levels too high, so such a compound's gap is typically 0.6 to 1.1 eV too narrow, and can close."], "caution": "Some of these results are doubtful; see the notes after them.", "structure": {"cell": {"a": 8.137, "b": 7.531, "c": 6.805}, "sites": [["Ag", "2a", 0, 0.1641, 0], ["Ag", "4b", 0.203, 0.2804, 0.3669], ["Sb", "2a", 0, 0.8039, 0.3981], ["Se", "2a", 0, 0.0964, 0.5783], ["Se", "2a", 0, 0.8192, 0.0285], ["Se", "4b", 0.2454, 0.6238, 0.5025]], "relaxed_in": "r²SCAN+rVV10", "starting_structure": "a guess, made by putting other elements into another crystal's structure, and relaxing or resizing it with learned potentials"}, "values": {"host_band_gap_eV": 0.88, "stable_charges": [0], "further_charges_may_be_stable": true, "transition_levels": [], "formation_energy_with_fermi_level_at_valence_band_top_eV": {"0": 0.77}, "formation_energy_with_fermi_level_in_mid_gap_eV": 0.77, "growth_for_these_energies": {"favours_the_defect": "most", "chemical_potentials_from_elements_at_0_K_eV": {"Se": -0.05}, "in_equilibrium_with": ["the phases into which the crystal would decompose, in its place", "solid AgSe₂ (structure by analogy)", "solid Ag₂Se from the Materials Project"]}}, "ground_state": {"method": "r²SCAN+rVV10", "program": "our DFT code", "energy_above_hull_meV_per_atom": 46, "magnetic_order": "none"}, "notes_on_the_results": {"notes": ["From another starting structure this defect rearranged the whole cell, so a lower form exists, its energies are upper limits, and its levels may be wrong.", "Aligned by the mean electrostatic potential, HSE06's valence-band top lies 0.34 eV below r²SCAN+rVV10's, and its conduction-band bottom 0.21 eV above r²SCAN+rVV10's, whose gap is 0.32 eV with the supercell's settings. These values leave out spin–orbit coupling, which hardly changes the ground state's gap. Unless it is said below, a deep level stays put while those edges move, so its depth changes by that edge's shift.", "The defect is neutral at every Fermi level, with no level in the gap.", "At a charge of 0, one Ag atom nearby moves 1.2 Å away from the site, and then has 3 Se at 2.53 to 2.70 Å and 1 Ag at 3.04 Å, while one other Ag atom moves 1.2 Å away from the site.", "These energies put the crystal 46 meV per atom above its competing phases of other formulas, so it is taken as level with them, which narrows the chemical potentials' range or fixes them.", "At a charge of 0 at least one starting structure didn't settle, or rearranged the whole cell, and is left out. It didn't settle on every site, so a lower one may have been missed. No run was made at a negative charge, since the search stops where PBEsol shows no level of the defect's own for more electrons, so such a state isn't ruled out.", "The remaining notes are on the crystal's structure and ground state.", "The crystal's relaxation moved far from the starting structure.", "The ground state's band edges weren't searched for again with spin–orbit coupling, so its gap with that may be too wide."]}, "run_times": {"this_property": ["Our DFT code, r²SCAN single point, 2 runs (16 atoms): 21 s (24 k-points) and 41 s (96 k-points) on 4 vCPUs (AMD EPYC).", "Our DFT code, r²SCAN single point with band energies (16 atoms, 54 k-points, bands at 63 k-points): 28 s on 16 vCPUs (AMD EPYC).", "Our DFT code, r²SCAN single point with band energies, 2 runs (16 atoms, 54 k-points): 34 s (bands at 9 k-points) and 35 s (bands at 7 k-points) on 4 vCPUs (AMD EPYC).", "Our DFT code, HSE06 single point with band energies (16 atoms, 36 k-points, bands at 2 k-points): 5.0 min on 16 vCPUs (AMD EPYC).", "Our DFT code, HSE06 single point (16 atoms, 36 k-points): 5.2 min on 16 vCPUs (AMD EPYC).", "Our DFT code, r²SCAN single point with band energies (16 atoms, 54 k-points, bands at 4 k-points): 24 s on 4 vCPUs (AMD EPYC).", "Our DFT code, r²SCAN DFPT permittivity and Born charges with their ground state (16 atoms, 24 k-points): 6.6 min on 16 vCPUs (AMD EPYC).", "Our DFT code, r²SCAN DFPT Γ-point phonons with their ground state (16 atoms, 24 k-points): 52 min on 16 vCPUs (AMD EPYC).", "pydefect, finite-size charge corrections, 6 runs: 2 to 3 s each on 4 vCPUs (AMD EPYC), summing to 16 s.", "Its runs, timed or not, include those on the perfect crystal, and any on an element, but not those behind its hull of competing phases."]}}